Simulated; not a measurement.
{"step": "AlH3Cl* → AlH2Cl* + H*", "face": "NiAl(100)", "about": "Part of a network of reactions for the thermal atomic layer deposition of NiAl on itself. The slab was cut from the crystal at rev-vdW-DF2's lattice (a = 2.881 Å), and is 8.6 Å thick, with its lowest 57% of atoms held and Al outermost. In rev-vdW-DF2 its surface energy is 26% above that of the lowest face that was tried, (110), at chemical potentials midway between those of the film's equilibria with its two neighbouring solids. In rev-vdW-DF2's tests of this slab with Cl, CO and an adatom, a finer k-mesh than the energies' moved an energy of adsorption by up to 0.02 eV (1.4%), a wider cell (where the site was the same) by 0.007 eV (0.4%), and more held layers by 0.03 eV (1.9%), where the percentages are of those energies' mean size.", "method": "Plane-wave PAW DFT in our DFT code. rev-vdW-DF2 made the structures and vibrations, from starts that learned potentials proposed, and r²SCAN+rVV10, optB88-vdW and RPBE are single points on those structures. optB88-vdW is close kin to rev-vdW-DF2, so their agreement shows little, and RPBE has no dispersion, so it binds large fragments too weakly. A star marks what is adsorbed. Each fragment is alone in its cell on a clean face, where a film that grows is crowded and rough. Energies are electronic, with no zero-point energy unless they say so. The slab is Al48Ni36, with its lowest 48 atoms held, in a cell of 1.00 nm² by 25 Å, with a dipole correction. Its k-mesh is 2×2 shifted for structures and 3×3 shifted for energies, which are extrapolated from a Gaussian smearing of 0.2 eV. Each energy had a search for lower electronic states. rev-vdW-DF2's also tested for a magnet, and the other methods have spin only where it found one. Wavenumbers are with the slab held still, so by the reduced mass the stretch of a bond to one of its atoms is too low, by up to about half where that atom is much the lighter. Reactants and products are each at their lowest found, and apart, from runs that aren't among those timed here. Atoms count as bonded within 1.22 times the sum of their covalent radii plus 0.1 Å, and hollows of different stacking aren't told apart.", "search": "The learned potential PET-MAD began 18 scans and 40 guesses with the bonds half made, and refined the lowest, which it also tried at 24 other places. Another learned potential climbed from 32 copies of the lowest tops. DFT tried 4 of the lowest paths, and a lower one may exist. Moves between sites and conformers are taken to be faster than the step. One calculator jumped between all these structures, which is the likely cause of any warning on its trajectory's energy.", "known_errors": ["Against 15 barriers of small molecules on Ru, Rh, Ir and NiAl, derived from measurements (three are those of functionals that match molecular beams, one of them RPBE), the mean absolute error was 0.41 eV (46% of the mean size) in rev-vdW-DF2, 0.50 (55%) in r²SCAN+rVV10, 0.35 (39%) in optB88-vdW and 0.16 (18%) in RPBE. On average rev-vdW-DF2 put the 7 from the gas 0.56 eV (77%) too low, the 5 splittings on the surface 0.29 eV (31%) too low and the 3 recombinations 0.28 eV (22%) too high. In rev-vdW-DF2, 29 differences between them of over 0.2 eV (0.87 on average) were 58% off, and 86% had the right sign. So rev-vdW-DF2 missed our pass mark (0.2 eV and 25%, with differences under 50% off and 85% right in sign). RPBE met it. Trends between faces are barely tested. No measured case had a halogen, a precursor or a large ligand, or was on Mo or a silicide.", "In all 26 whole reactions that were checked against tabulated enthalpies (of metal halides, carbonyls and RuO₄), all four methods put the way from the gaseous precursor to the film too far uphill, by a mean 1.6 to 1.9 eV a molecule (47% to 57% of the mean size). Their spread doesn't show this error, and how it's shared among the steps is unknown.", "A random 162 steps were searched again on PET-MAD alone, about three times as hard and from another seed. In rev-vdW-DF2 its top was over 0.1 eV lower (about 14% of a typical barrier) in 24, and that much higher in 11. Only 10 of the lower ones were converged saddles that lead to the products, and those were at most 0.5 eV lower.", "As a test of the program alone, VASP made r²SCAN+rVV10 single points on the same structures for 1099 steps of smaller fragments without spin. Its barriers differed from our DFT code's by a mean 0.004 eV (0.6% of their mean size), and by at most 0.03."], "outcome": "The top is a saddle that was converged on DFT's forces, with a negative curvature along its mode. DFT relaxations from its two sides gave the structures before and after it. Those could stop at 0.05 eV/Å, so either may be a shelf and no true minimum.", "top_above_the_reactants_eV": {"rev-vdW-DF2": 0.29, "r²SCAN+rVV10": 0.41, "optB88-vdW": 0.26, "RPBE": 0.46, "range": "0.20 eV, 56% of their mean size (0.15 eV without RPBE)"}, "reaction_energy_eV": {"rev-vdW-DF2": 0.01, "r²SCAN+rVV10": 0.05, "optB88-vdW": 0.0, "RPBE": -0.02, "range": "0.07 eV, of values near zero (0.05 eV without RPBE)", "signs": "too near zero to tell"}, "rates": {"about": "By transition-state theory, at kT/h over the highest in free energy of the top and the two sides, with no tunnelling, diffusion or count of equivalent paths. Where two fragments meet, a constant is per site, and is to be multiplied by both coverages. The adsorbate's atoms vibrate harmonically on a rigid slab, with imaginary modes and those under 50 cm⁻¹ raised to that, which understates the entropy of what is loosely bound.", "°C": [200, 300, 400], "forward": {"rev-vdW-DF2_zero_point_change_to_the_top_eV": -0.05, "rev-vdW-DF2_prefactor_over_the_top_at_300_°C_per_s": "3.4e+12", "log10_rate_constant_per_s": {"rev-vdW-DF2": [9.9, 10.5, 10.8], "r²SCAN+rVV10": [8.7, 9.4, 9.9], "optB88-vdW": [10.3, 10.7, 11.1], "RPBE": [8.2, 9.0, 9.6], "range": [2.1, 1.7, 1.5], "range_without_RPBE": [1.6, 1.3, 1.2]}}, "backward": {"rev-vdW-DF2_zero_point_change_to_the_top_eV": -0.02, "rev-vdW-DF2_prefactor_over_the_top_at_300_°C_per_s": "1.2e+12", "log10_rate_constant_per_s": {"rev-vdW-DF2": [9.3, 9.8, 10.1], "r²SCAN+rVV10": [8.4, 9.1, 9.5], "optB88-vdW": [9.5, 10.0, 10.3], "RPBE": [7.2, 8.1, 8.7], "range": [2.3, 1.9, 1.6], "range_without_RPBE": [1.1, 0.9, 0.8]}}}, "in_rev-vdW-DF2": {"apart": {"AlH3Cl*": "Al to 4 Al; H to 1 Al (×3)", "AlH2Cl*": "Al to 4 Al; H to 1 Al (×2)", "H*": "H to 1 Al"}, "along_the_path": {"before": {"eV_against_the_top_on_the_structures_mesh": -0.17, "parting_Al1–H3_Å": 1.84, "bonded": "Al to 4 Al; Cl to 1 Al; H to 1 Al (×2)"}, "top": {"eV_against_the_top_on_the_structures_mesh": 0.0, "parting_Al1–H3_Å": 2.73, "bonded": "Al to 2 Al; Cl to 1 Al; H to 1 Al (×2)"}, "after": {"eV_against_the_top_on_the_structures_mesh": -0.01, "parting_Al1–H3_Å": 3.1, "bonded": "Al to 2 Al; Cl to 1 Al; H to 1 Al (×2)"}}, "at_the_top": {"bonds_to_the_slab_Å": {"Al1–Al(s)": [2.56, 2.92], "Cl2–Al(s)": [2.31], "H3–Al(s)": [1.62], "H5–Al(s)": [1.69]}, "own_bonds_Å": {"Al1–Cl2": 2.43, "Al1–H4": 1.59, "Al1–H5": 1.84}, "bader_charge_e": -1.92, "bader_charges_e": {"Al1": 1.19, "Cl2": -0.89, "H3": -0.71, "H4": -0.68, "H5": -0.83}, "work_function_eV": {"clean": 4.22, "with_it": 4.64}, "largest_move_of_a_slab_atom_Å": 0.1, "wavenumbers_cm-1": "74i 91 117 190 243 267 376 414 534 560 616 977 1499 1695 1867", "structure_Å": "Al1 0.00 0.00 2.23; Cl2 -2.41 0.29 2.32; H3 -0.71 2.58 1.69; H4 0.34 0.05 3.78; H5 1.37 1.10 1.68; Al(s) 1.55 1.10 0.01; Al(s) -0.03 -1.34 0.06; Al(s) -2.45 0.31 0.02; Al(s) -0.85 2.74 0.09"}}, "run_times": ["a search for a fragment's poses with the learned potential PET-MAD (89 atoms): 157 s on 16 vCPUs (AMD EPYC).", "a search for a step's saddles with the learned potential PET-MAD (89 atoms): 636 s on 16 vCPUs (AMD EPYC).", "rev-vdW-DF2 search for a saddle and its ends in our DFT code, with the learned potential PET-MAD choosing the steps, 2 runs (89 atoms): 349 to 446 s each on 16 vCPUs (AMD EPYC, Intel Xeon).", "rev-vdW-DF2 relaxation of a slab in our DFT code (84 atoms): 53 s on 16 vCPUs (Intel Xeon).", "rev-vdW-DF2 single point on a slab in our DFT code, with a search for lower electronic states, 3 runs (84 to 89 atoms): 25 to 516 s each on 16 vCPUs (AMD EPYC, Intel Xeon).", "r²SCAN+rVV10 single point on a slab in our DFT code, with a search for lower electronic states, 2 runs (84 to 89 atoms): 180 to 214 s each on 16 vCPUs (Intel Xeon).", "optB88-vdW single point on a slab in our DFT code, with a search for lower electronic states, 2 runs (84 to 89 atoms): 37 to 39 s each on 16 vCPUs (AMD EPYC).", "RPBE single point on a slab in our DFT code, with a search for lower electronic states, 2 runs (84 to 89 atoms): 27 to 58 s each on 16 vCPUs (AMD EPYC, Intel Xeon).", "searches for saddles and their ends with a learned potential, and not DFT (89 atoms): 13 s on one shared H100.", "rev-vdW-DF2 force constants of an adsorbate by finite differences in our DFT code (89 atoms): 806 s on 16 vCPUs (Intel Xeon)."]}